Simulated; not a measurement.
{"formula": "Sb2AsS2", "space_group": "C2/m", "property": "point defect", "of": {"defect": "interstitial H"}, "method": {"name": "HSE06 supercell at one k-point, with the atoms held where r²SCAN+rVV10 left them after a search in PBEsol, and corrected for its size", "program": "VASP 6.6.1, with our DFT code for the band gap and the permittivities, and pydefect 0.10.1 for the correction", "known_error": "Hydrogen's levels were 0.09 eV from measured ones on average in eight semiconductors."}, "notes": ["Charges from +1 to −1 were calculated, in a supercell of 50 atoms whose images lie 10.9 Å apart. There, at one mean-value k-point, away from Γ, VASP relaxed 16 defect structures with PBEsol, and then, with r²SCAN+rVV10, the best at each charge that the defect held. A relaxation stops, often at its first step in the second functional, once it is predicted to gain under 4 meV more in the first or 8 meV in the second, and that gain is counted. One that runs out of steps may have up to 50 meV left. The size correction (after Kumagai and Oba) uses a static permittivity of 15 to over 200 by axis.", "Only its likeliest places were calculated, so a lower one may have been missed. Only the nearest neighbours are listed, so longer bonds may be left out.", "A shallow level's depth isn't the hybrid's own, since the model takes its mass and permittivity from the study in r²SCAN."], "caution": "Some of these results are doubtful; see the notes after them.", "values": {"host_band_gap_eV": 0.64, "stable_charges": [1, 0], "transition_levels": [{"charges": "+1/0", "above_valence_band_eV": 0.64, "below_conduction_band_eV": 0.0, "kind": "shallow donor"}]}, "structure": {"cell": {"a": 10.886, "b": 3.95, "c": 12.747, "beta": 116.44}, "sites": [["Sb", "4i", 0.0499, 0, 0.3301], ["Sb", "4i", 0.1909, 0, 0.1011], ["As", "4i", 0.3949, 0, 0.5117], ["S", "4i", 0.2037, 0, 0.7369], ["S", "4i", 0.3996, 0, 0.0747]], "relaxed_in": "r²SCAN+rVV10", "starting_structure": "a measured one from the Crystallography Open Database"}, "ground_state": {"method": "r²SCAN+rVV10", "program": "our DFT code", "energy_above_hull_meV_per_atom": 0, "magnetic_order": "none"}, "notes_on_the_results": {"notes": ["VASP then ran HSE06 on three of the defect's structures and on the perfect cell, with the atoms held. Those are the states that were stable in r²SCAN or might become so, and the hybrid hasn't tested any other charge. The valence-band top is the perfect cell's highest level, moved by r²SCAN's step from its k-point to the true top, and the gap of 0.6 eV is HSE06's by our DFT code. These values leave out spin–orbit coupling, which narrows the ground state's gap by 0.03 eV.", "As the Fermi level rises through the gap, the defect's charge goes from +1 to 0. (+1/0) is shallow: no deeper state of its electron was found, and a hydrogen-like model with a calculated band mass of 0.22 free-electron masses binds it by under 0.01 eV. No negative state was found to be stable in the gap (though the crossing (+1/−1) lies only 0.35 eV inside the conduction band).", "Counting from the valence-band top, the study from r²SCAN+rVV10's energies, in the same gap, has (+1/0) shallow, under 0.01 eV from the conduction-band bottom by a hydrogen-like model.", "At a charge of +1, it has 1 S at 1.36 Å.", "In HSE06 some of the charge is in a band at a charge of 0, so that state is left out.", "These further numbers aren't settled. A state at a charge of 0 isn't counted, since some of the charge is in a band. If it is counted, then by HSE06's own states, at +1, 0 and −1, (+1/0) lies 0.45 eV inside the conduction band. The energy of so spread an electron depends on the cell. At its one k-point, the perfect crystal's lowest empty level lies 0.58 eV above the conduction-band bottom, and the electron gains up to 0.11 eV by exchange with itself.", "The remaining notes are on the crystal's structure and ground state.", "In r²SCAN+rVV10, a gap as narrow as this crystal's is often half the real one, or less."]}, "run_times": {"this_property": ["Our DFT code, r²SCAN single point, 2 runs (10 atoms): 4 s (36 k-points) and 11 s (180 k-points) on 4 vCPUs (AMD EPYC).", "Our DFT code, r²SCAN single point with band energies (10 atoms, 120 k-points, bands at 169 k-points): 8 s on 16 vCPUs (AMD EPYC).", "Our DFT code, r²SCAN single point with band energies, 4 runs (10 atoms): from 10 s (120 k-points, bands at 10 k-points) to 22 s (108 k-points, bands at 4 k-points) on 4 vCPUs, summing to 54 s.", "Our DFT code, HSE06 single point with band energies (10 atoms, 100 k-points, bands at 3 k-points): 41 min on 16 vCPUs (AMD EPYC).", "Our DFT code, r²SCAN DFPT Γ-point phonons, permittivity and Born charges with their ground state (10 atoms, 180 k-points, 288-point k-mesh for the field's response in a reduced basis): 28 min on 16 vCPUs (AMD EPYC).", "Our DFT code, r²SCAN DFPT Γ-point phonons with their ground state (10 atoms, 735 k-points): 35 min on 16 vCPUs (AMD EPYC).", "pydefect, finite-size charge corrections, 18 runs: 2 to 3 s each on 4 vCPUs (Intel Xeon), summing to 40 s.", "Its runs, timed or not, include those on the perfect crystal, and the semilocal search for the defect's structures."]}}